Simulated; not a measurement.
{"formula": "Li2Zr2CoIrSn2", "space_group": "P-4m2", "property": "relaxed structure and formation energy", "method": {"name": "r²SCAN", "program": "dft", "known_error": "On alloys and other crystals with few anions or none in our tests, it missed measured formation enthalpies by 0.05 eV per atom and volumes by 1.5% on average. Its competing phases and elements may have used any of our builds. Put on one zero, their energies agreed within 0.13 meV per atom in nine of ten, but about one magnetic run in fifty ended in another state."}, "notes": ["A learned potential took the relaxation's first steps, and DFT finished it. No distortion of lower symmetry was looked for, except any that an order of spins or orbitals brings, so the crystal may be unstable against one.", "The values with spin–orbit coupling rest on a further run, with no atom moved. All the others leave it out.", "The hull is built from a list of measured and predicted phases of these elements, in the same method. Most of those were relaxed by a learned potential and then loosely by DFT, which in a few left the potential's cell as it was.", "In our tests the cohesive energies of 22 transition metals missed by 0.4 eV per atom on average, and a compound carries its elements' errors in proportion.", "A label such as Li1 counts that element's sites, in the structure's order.", "Our list of phases has no other structure of this formula, so none was compared.", "r²SCAN puts the magnetic metals Cr, Fe and Co too low in energy beside many of their compounds, so one that has been made can seem unstable, most of all where that element is among its competing phases. In our tests, the formation energies of CoSb, Co₂P, Zr₂Co, HfCo₂, FeGe, FeSi and Cr₃Si lay about 0.1 to 0.2 eV per atom above measured ones, but those of Pt's alloys with Cr or Fe (CrPt₃, FePt, FePt₃ and Fe₃Pt) lay about as far below.", "In an intermetallic compound, boride, carbide or silicide of a transition metal, the gap in r²SCAN can be too wide as well as too narrow."], "values": {"formation_energy_eV_per_atom": -0.644, "energy_above_hull_meV_per_atom": 8, "cohesive_energy_eV_per_atom": 4.76, "band_gap_eV": 1.03, "gap_is_direct": false, "least_direct_gap_eV": 1.53, "density_g_per_cm3": 8.81, "volume_Å3_per_atom": 16.13, "magnetic_order": "none", "formation_energy_with_spin_orbit_eV_per_atom": -0.64, "band_gap_with_spin_orbit_eV": 1.03, "least_direct_gap_with_spin_orbit_eV": 1.51, "dimensions_of_bonding": 3, "is_polar": false, "nearest_neighbours_Å": {"Co–Sn": 2.72, "Li–Sn": 2.72, "Li–Zr": 2.73, "Zr–Ir": 2.78}, "neighbours": {"Li1": "4 Sn at 2.72 Å, 4 Zr at 2.73 Å, 4 Co at 3.18 Å and 2 Ir at 3.20 Å", "Li2": "4 Zr at 2.78 Å, 4 Sn at 2.79 Å, 4 Ir at 3.18 Å and 2 Co at 3.20 Å", "Zr": "4 Li (2 at 2.73 and 2 at 2.78 Å), 2 Co at 2.73 Å, 2 Ir at 2.78 Å and 6 Sn (1 at 3.10, 4 at 3.18 and 1 at 3.29 Å)", "Co": "4 Sn at 2.72 Å, 4 Zr at 2.73 Å and 6 Li (4 at 3.18 and 2 at 3.20 Å)", "Ir": "4 Zr at 2.78 Å, 4 Sn at 2.79 Å and 6 Li (4 at 3.18 and 2 at 3.20 Å)", "Sn": "4 Li (2 at 2.72 and 2 at 2.79 Å), 2 Co at 2.72 Å, 2 Ir at 2.79 Å and 6 Zr (1 at 3.10, 4 at 3.18 and 1 at 3.29 Å)"}, "lowest_mixture_of_other_formulas": [{"formula": "LiZrCoSn", "space_group": "F-43m", "share_of_atoms": 0.5, "formation_energy_eV_per_atom": -0.453, "structure_is_from": "Alexandria"}, {"formula": "LiZrIrSn", "space_group": "F-43m", "share_of_atoms": 0.5, "formation_energy_eV_per_atom": -0.851, "structure_is_from": "Alexandria"}], "energy_above_that_mixture_meV_per_atom": 8}, "structure": {"cell": {"a": 4.494, "c": 6.391}, "sites": [["Li", "1a", 0, 0, 0], ["Li", "1c", 0.5, 0.5, 0.5], ["Zr", "2g", 0, 0.5, 0.2434], ["Co", "1b", 0.5, 0.5, 0], ["Ir", "1d", 0, 0, 0.5], ["Sn", "2g", 0, 0.5, 0.7589]], "relaxed_in": "r²SCAN", "before_relaxation": {"source": "a calculated one from the Open Quantum Materials Database", "space_group": "P-4m2", "cell": {"a": 4.518, "c": 6.427}, "sites": [["Li", "1a", 0, 0, 0], ["Li", "1c", 0.5, 0.5, 0.5], ["Zr", "2g", 0, 0.5, 0.2436], ["Co", "1b", 0.5, 0.5, 0], ["Ir", "1d", 0, 0, 0.5], ["Sn", "2g", 0, 0.5, 0.7585]]}}, "notes_on_the_results": {"notes": ["The formation energy is relative to bcc Li, ω-Zr (lower in r²SCAN than its usual form), ferromagnetic fcc Co (lower in r²SCAN than its usual form), fcc Ir and grey Sn.", "No moments survive from a start with parallel spins.", "The band gap is indirect, from R to M. The least direct gap lies at a point near k = (0.28, 0.28, 0). Here k is in the reciprocal axes of the conventional cell."]}, "run_times": {"relaxation_and_ground_state": ["The learned potential PET-OMat, first guess at the structure, which DFT may not use (8 atoms): 13 s on 4 vCPUs (Intel Xeon).", "r²SCAN single point, 3 runs (8 atoms): from 7 s (75 k-points) to 23 s (64 k-points, spin-polarised) on 4 vCPUs (Intel Xeon), summing to 43 s.", "r²SCAN relaxation (8 atoms, 64 k-points, 4 steps): 9 s on 4 vCPUs (Intel Xeon).", "r²SCAN single point with band energies, 3 runs (8 atoms, 64 k-points): from 7 s (bands at 7 k-points) to 17 s (bands at 68 k-points) on 4 vCPUs (Intel Xeon), summing to 36 s.", "r²SCAN+SOC single point with band energies (8 atoms, 75 k-points, bands at 12 k-points): 21 s on 4 vCPUs (Intel Xeon).", "Together these used 8.1 vCPU-minutes."]}}